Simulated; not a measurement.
{"material": "LaPtAl", "space_group": "Pnma (62)", "method": "Plane-wave PAW DFT in our DFT code, on a perfect, fully ordered crystal, which may really be disordered, or stable only at another pressure or temperature. The main method, r²SCAN, relaxed it at 0 K within its space group, and searched its primitive cell for a lower electronic or magnetic state. Its Fermi surface is in r²SCAN, PBEsol, LAK (the meta-GGA of Lebeda, Aschebrock and Kümmel), HSE06 and r²SCAN with spin–orbit coupling, all from that structure and any moments, with no further search. Spin–orbit coupling is left out unless it's named. The interpolated bands were cut into sheets at a row of energies, for a thermal mean at 295 K, and Chambers's formula was summed over the electrons' semiclassical orbits on them, without magnetic breakdown. Except in any section on phonons, the scattering isn't calculated. Every state is assumed to have either the same mean free path λ or the same relaxation time, whose size then cancels from the weak-field Hall coefficient. In r²SCAN, PBEsol, LAK, HSE06 and r²SCAN with spin–orbit coupling the sheets are the program's coarser ones, since the run with the usual ones failed. The Hall tensors for assumed scattering in r²SCAN, PBEsol, LAK, HSE06 and r²SCAN with spin–orbit coupling, at 295 K, and any bands' parts of them, come instead from further runs, in which our own code summed the weak-field limit of Chambers's formula over the sheets' triangles, with no orbits. Those sheets were cut at the usual accuracy, though in PBEsol, LAK, HSE06 and r²SCAN with spin–orbit coupling without the program's optional refinement.", "definitions": "The Hall tensor R is that of E = (R B) × J, and is negative for electrons. Its mean is a third of its trace. The Hall density is 1/|eR|, from that mean, and counts the carriers only for a single round pocket. ρλ is the resistivity times an equal path, and its mean is that of the mean conductivity. The Hall mobility is the size of the mean R over the mean resistivity, so in an anisotropic metal it mixes directions. It's left out where the anisotropy is extreme, or puts it above the mobility for every choice of axes. The ballistic conductance is per area of the named plane. x lies along a, y in the plane of a and b, and z at right angles to both.", "tests": "Our tests, as shares of a Hall tensor's largest component (or of 0.5e-10 m³/C, if that is more), for assumed scattering: in the main method, finer meshes and sheets moved about 4,000 metals' tensors at 0 K by a median 0.3%, about one in 100 by over 10%, and the worst by 56%. Our own sum over the triangles stands in for the orbits where the usual sheets failed, where ρλ differs over tenfold between directions, or where the tensors at 0 and 295 K lie very far apart. In PBEsol, VASP with BoltzTraP2 repeated 131 cells of up to 8 atoms within a median 2.5% for equal paths and 5% for equal times, though a tenth were over about 20% off, and the worst 73%. The finer settings moved the mean transverse magnetoresistance at 100 T nm by a median 0.3% of itself and up to 20%, where it's over 0.001%. HSE06's k-mesh is twice as coarse as the others', and neither it nor the phonons' meshes were tested.", "lab_check": "Our Hall coefficients missed their lab check, which was fixed beforehand for equal paths. In 15 nonmagnetic compounds at room temperature, two of them silicides and none an aluminide, the main method's differed from the measured ones by a median 59%, with one sign wrong, and 5 of 14 elements' signs were wrong too. For equal times the compounds' differed by 57%, with no sign wrong. With the phonons' own scattering they differed by 39%, with no sign wrong, in the 14 that gave a value. Most of the measurements are of films or were read off figures, and three doubtful ones were left out. Other studies of three of our worst misses, which we looked for only afterwards, differ from those used by up to tenfold and lie nearer to ours, so these figures may overstate our errors up to twofold.", "series": ["Crystals in Pnma with 4 Al, 4 Pt and 4 X in the primitive cell: Hall coefficients", "Crystals in Pnma with 4 La, 4 Pt and 4 X in the primitive cell: Hall coefficients"], "doubts": ["Some of these results are doubtful; see the notes after them."], "with_the_phonons'_scattering": "Its phonons weren't calculated, so its stability is unchecked too.", "Hall_coefficient_at_295_K_for_assumed_scattering_1e-10_m3_C": {"r²SCAN": {"equal_mean_free_paths": {"field along a": -0.484, "field along b": -13.6, "field along c": -1.61, "mean": -5.22}, "equal_relaxation_times": {"field along a": 11.6, "field along b": -10.5, "field along c": 5.89, "mean": 2.32}}, "PBEsol": {"equal_mean_free_paths": {"field along a": -2.54, "field along b": -11.3, "field along c": -0.1, "mean": -4.63}, "equal_relaxation_times": {"field along a": 9.91, "field along b": -7.34, "field along c": 6.24, "mean": 2.94}}, "LAK": {"equal_mean_free_paths": {"field along a": 0.101, "field along b": -14.1, "field along c": -0.997, "mean": -4.99}, "equal_relaxation_times": {"field along a": 11.9, "field along b": -12.3, "field along c": 6.73, "mean": 2.14}}, "HSE06": {"equal_mean_free_paths": {"field along a": 0.457, "field along b": -13.9, "field along c": 2.49, "mean": -3.66}, "equal_relaxation_times": {"field along a": 11.4, "field along b": -13.1, "field along c": 8.05, "mean": 2.09}}, "r²SCAN with spin–orbit coupling": {"equal_mean_free_paths": {"field along a": -7.41, "field along b": -13.7, "field along c": 0.435, "mean": -6.89}, "equal_relaxation_times": {"field along a": 5.99, "field along b": -2.73, "field along c": 8.69, "mean": 3.98}}}, "its_mean_for_equal_paths": {"sign": "All 5 methods with a value have it negative, though they share that assumption.", "range_across_methods_1e-10_m3_C": 3.23, "as_percent_of_their_mean_size": 64.0, "equal_times_give_the_opposite_sign_in": ["r²SCAN", "PBEsol", "LAK", "HSE06", "r²SCAN with spin–orbit coupling"]}, "by_band_in_r²SCAN_for_equal_paths": {"about": "The bands near the Fermi level, upwards in energy, but for those with next to no part. Two that a screw axis sticks together on a face of the zone count as one.", "bands": [{"percent_of_the_conductivity": 43.5, "part_of_the_mean_Hall_coefficient_1e-10_m3_C": 9.36}, {"percent_of_the_conductivity": 56.5, "part_of_the_mean_Hall_coefficient_1e-10_m3_C": -14.5}, {"percent_of_the_conductivity": 0.0, "part_of_the_mean_Hall_coefficient_1e-10_m3_C": -0.043}]}, "magnetoresistance": {"about": "The rise of the resistivity in a field, in % and to no finer than 0.001, for equal paths. It depends only on the field times the path. A mean is over fields and currents along x, y and z. These values have no lab check.", "transverse_mean": {"r²SCAN": {"100 T nm": 3.6, "1000 T nm": 89.0}, "PBEsol": {"100 T nm": 3.7, "1000 T nm": 89.0}, "LAK": {"100 T nm": 3.6, "1000 T nm": 88.0}, "HSE06": {"100 T nm": 3.6, "1000 T nm": 87.0}, "r²SCAN with spin–orbit coupling": {"100 T nm": 4.0, "1000 T nm": 92.0}}, "longitudinal_mean": {"r²SCAN": {"100 T nm": 1.8, "1000 T nm": 31.0}, "PBEsol": {"100 T nm": 1.9, "1000 T nm": 31.0}, "LAK": {"100 T nm": 1.8, "1000 T nm": 32.0}, "HSE06": {"100 T nm": 1.8, "1000 T nm": 32.0}, "r²SCAN with spin–orbit coupling": {"100 T nm": 1.6, "1000 T nm": 25.0}}, "in_r²SCAN_at_100_T_nm": {"field along x": {"current along x": 1.6, "current along y": 2.5, "current along z": 4.3}, "field along y": {"current along x": 3.7, "current along y": 1.3, "current along z": 4.0}, "field along z": {"current along x": 3.6, "current along y": 3.3, "current along z": 2.6}}}, "Fermi_surface": {"r²SCAN": {"rho_lambda_1e-16_ohm_m2": {"along a": 25.5, "along b": 27.5, "along c": 39.6, "mean": 29.8}, "mean_speed_1e5_m_s": 4.16, "ballistic_conductance_1e15_S_m2": {"(001)": 0.21, "(100)": 0.262, "(010)": 0.253, "(110)": 0.275, "(101)": 0.245, "(011)": 0.246, "(111)": 0.262}}, "PBEsol": {"rho_lambda_1e-16_ohm_m2": {"along a": 23.9, "along b": 26.1, "along c": 37.1, "mean": 28.0}, "mean_speed_1e5_m_s": 3.78, "ballistic_conductance_1e15_S_m2": {"(001)": 0.223, "(100)": 0.281, "(010)": 0.267, "(110)": 0.291, "(101)": 0.262, "(011)": 0.261, "(111)": 0.277}}, "LAK": {"rho_lambda_1e-16_ohm_m2": {"along a": 27.3, "along b": 28.6, "along c": 41.1, "mean": 31.3}, "mean_speed_1e5_m_s": 4.38, "ballistic_conductance_1e15_S_m2": {"(001)": 0.201, "(100)": 0.246, "(010)": 0.243, "(110)": 0.261, "(101)": 0.232, "(011)": 0.236, "(111)": 0.249}}, "HSE06": {"rho_lambda_1e-16_ohm_m2": {"along a": 28.8, "along b": 28.3, "along c": 44.7, "mean": 32.5}, "mean_speed_1e5_m_s": 5.17, "ballistic_conductance_1e15_S_m2": {"(001)": 0.189, "(100)": 0.232, "(010)": 0.24, "(110)": 0.257, "(101)": 0.221, "(011)": 0.232, "(111)": 0.244}}, "r²SCAN with spin–orbit coupling": {"rho_lambda_1e-16_ohm_m2": {"along a": 26.3, "along b": 31.7, "along c": 52.5, "mean": 33.8}, "mean_speed_1e5_m_s": 3.48, "ballistic_conductance_1e15_S_m2": {"(001)": 0.165, "(100)": 0.249, "(010)": 0.22, "(110)": 0.243, "(101)": 0.218, "(011)": 0.212, "(111)": 0.23}}}, "at_0_K": {"Hall_coefficient_1e-10_m3_C": {"r²SCAN": {"equal_mean_free_paths": {"field along a": -3.71, "field along b": -16.4, "field along c": -4.4, "mean": -8.16}, "equal_relaxation_times": {"field along a": 12.0, "field along b": -11.6, "field along c": 5.89, "mean": 2.1}}}, "largest_change_of_a_component_with_finer_meshes_and_sheets_in_r²SCAN": {"equal_mean_free_paths": {"1e-10_m3_C": 0.031, "percent_of_the_largest_component": 0.2}, "equal_relaxation_times": {"1e-10_m3_C": 0.02, "percent_of_the_largest_component": 0.2}}}, "copper_calculated_likewise": {"Hall_coefficient_at_295_K_1e-10_m3_C": {"with_the_phonons'_scattering": {"r²SCAN": -0.399, "PBEsol": -0.389, "RPBE": -0.477}, "equal_mean_free_paths": {"r²SCAN": -0.357, "PBEsol": -0.358, "LAK": -0.35, "HSE06": -0.375}, "equal_relaxation_times": {"r²SCAN": -0.452, "PBEsol": -0.453, "LAK": -0.444, "HSE06": -0.472}}, "transverse_magnetoresistance_at_100_T_nm_percent": {"r²SCAN": 0.027, "PBEsol": 0.027, "LAK": 0.027, "HSE06": 0.028}}, "structure_in_r²SCAN": {"conventional_cell": {"lengths_A": [7.2994, 4.5645, 7.8427], "angles_deg": [90.0, 90.0, 90.0]}, "primitive_vectors_A": [[7.2994, 0.0, 0.0], [0.0, 4.5645, 0.0], [0.0, 0.0, 7.8427]], "fractional_sites": [["La", 0.0377, 0.25, 0.1762], ["La", 0.4623, 0.75, 0.6762], ["La", 0.9623, 0.75, 0.8238], ["La", 0.5377, 0.25, 0.3238], ["Pt", 0.2869, 0.25, 0.8829], ["Pt", 0.2131, 0.75, 0.3829], ["Pt", 0.7131, 0.75, 0.1171], ["Pt", 0.7869, 0.25, 0.6171], ["Al", 0.1385, 0.25, 0.5661], ["Al", 0.3615, 0.75, 0.0661], ["Al", 0.8615, 0.75, 0.4339], ["Al", 0.6385, 0.25, 0.9339]]}, "notes_on_the_results": {"doubts": ["The mean Hall coefficient's sign depends on the scattering: r²SCAN's for equal paths is the opposite of that for equal times, and so may be wrong.", "In r²SCAN its bands' parts of the mean Hall coefficient for equal paths nearly cancel, so unequal scattering could change even its sign."]}, "run_times": ["r²SCAN relaxation of the crystal, with a search for lower electronic states, in our DFT code (12 atoms): 264 s on 32 vCPUs (AMD EPYC).", "r²SCAN Fermi sheets at 295 K, with their orbits in a magnetic field, in our DFT code, in which at least one calculation stopped for want of memory: 488 s on 16 vCPUs (Intel Xeon).", "r²SCAN Fermi sheets at 295 K, with their orbits in a magnetic field, in our DFT code (12 atoms): 75 s on 16 vCPUs (AMD EPYC).", "r²SCAN Fermi sheets at 0 K, with their orbits in a magnetic field, in our DFT code, 2 runs (12 atoms): 71 to 300 s each on 16 vCPUs (Intel Xeon).", "PBEsol Fermi sheets at 295 K, with their orbits in a magnetic field, in our DFT code, in which at least one calculation stopped for want of memory: 373 s on 16 vCPUs (Intel Xeon).", "PBEsol Fermi sheets at 295 K, with their orbits in a magnetic field, in our DFT code (12 atoms): 229 s on 16 vCPUs (Intel Xeon).", "LAK Fermi sheets at 295 K, with their orbits in a magnetic field, in our DFT code, in which at least one calculation stopped for want of memory: 348 s on 16 vCPUs (Intel Xeon).", "LAK Fermi sheets at 295 K, with their orbits in a magnetic field, in our DFT code (12 atoms): 126 s on 16 vCPUs (Intel Xeon).", "HSE06 Fermi sheets at 295 K, with their orbits in a magnetic field, in our DFT code, in which at least one calculation stopped for want of memory: 397 s on 16 vCPUs (Intel Xeon).", "HSE06 Fermi sheets at 295 K, with their orbits in a magnetic field, in our DFT code (12 atoms): 179 s on 16 vCPUs (Intel Xeon).", "r²SCAN with spin–orbit coupling Fermi sheets at 295 K, with their orbits in a magnetic field, in our DFT code, in which at least one calculation stopped for want of memory: 405 s on 16 vCPUs (AMD EPYC).", "r²SCAN with spin–orbit coupling Fermi sheets at 295 K, with their orbits in a magnetic field, in our DFT code (12 atoms): 440 s on 16 vCPUs (Intel Xeon).", "r²SCAN Fermi sheets at 295 K, for the sum over their triangles, in our DFT code (12 atoms): 722 s on 16 vCPUs (Intel Xeon).", "PBEsol Fermi sheets at 295 K, for the sum over their triangles, in our DFT code (12 atoms): 97 s on 16 vCPUs (Intel Xeon).", "LAK Fermi sheets at 295 K, for the sum over their triangles, in our DFT code (12 atoms): 143 s on 16 vCPUs (Intel Xeon).", "HSE06 Fermi sheets at 295 K, for the sum over their triangles, in our DFT code (12 atoms): 194 s on 16 vCPUs (Intel Xeon).", "r²SCAN with spin–orbit coupling Fermi sheets at 295 K, for the sum over their triangles, in our DFT code (12 atoms): 422 s on 16 vCPUs (Intel Xeon)."]}